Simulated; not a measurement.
{"property": "hyperfine couplings of a paramagnetic defect, as ESR and ENDOR would see them", "host": "cubic BN", "formula": "BN", "defect": "C on a site of N next to an interstitial H", "symbol": "C_N–H_i", "charge": -1, "spin_S": "1/2", "method": "Every coupling is calculated by DFT, and not measured, in the plane-wave PAW program VASP 6.6.1 (a patched build), with the tensors as in Szász, Hornos, Marsman and Gali (Phys. Rev. B 88, 075202). Each is under its method's name: the screened hybrid HSE06; DD-PBE0, an unscreened hybrid with a share of 1/ε∞ = 0.224 of exact exchange (with ε∞ from r²SCAN in our DFT code); the meta-GGA r²SCAN; or the GGA PBEsol. With less exact exchange a trapped carrier tends to spread further. The cell has 216 sites, on r²SCAN's lattice from our DFT code, with the Γ point alone, a cutoff of 400 eV and the PAW files B, C, H and N. The starting structure and the spin came from an earlier search over sites, shapes and spins, in r²SCAN and HSE06 in our DFT code. HSE06 relaxed it at that spin, aiming at forces under 0.05 eV/Å. Each method was then made self-consistent at that one structure and spin, from HSE06's orbitals. The contact term includes VASP's perturbative term for the core's polarisation at B, C and N, which VASP finds with a GGA's potential in every method. The calculation is scalar-relativistic, with no spin–orbit coupling, and so has no g shift and no orbital term. It has no vibrations either. Nuclear spins, moments and abundances are from EasySpin's table, after Stone (IAEA INDC(NDS)-0658 and 0650).", "lab_check": "For nuclei other than transition-metal guests' own, the method passed its check against 73 measured couplings of 45 centres: HSE06's median error in a coupling's size was 7%, with 65 within 30%. DD-PBE0's was 7%, r²SCAN's 10% and PBEsol's 19%. HSE06's median error in 16 measured quadrupole couplings' sizes was 8%, and 58 of 71 centres had the point group of their source's model. Signs weren't checked, and many of the measured values were read from abstracts or from others' tables. Another 8 measured centres have no finished calculation.", "known_error": "In tests in HSE06 on a few centres, the largest coupling of the atom with the most spin changed by up to 7% in a cell twice as large (5 centres, in SiC, AlN, Si₃N₄ and HfO₂), by up to 3% with a higher cutoff and finer grids (9 centres), and by under 1% when relaxed further (10). In the first two of those tests, weaker couplings changed by up to 11% and 6%. All of those were at the Γ point. For five more centres in smaller cells of InGaZnO₄, In₂O₃ and ZnO, three of them at a mean-value point, the higher cutoff and finer grids changed none by over 4%. In narrower gaps the spin reaches further, and the errors are larger: for Se⁺ in Si, in PBEsol, 512 sites on a mesh changed the nearest Si's coupling by about 20%, and a weaker one by over a factor of two. Each PAW file was tested on a few small radicals or free ions, against all-electron X2C in PySCF in the same functional, with the coupling's operator by our own code. Each isotope below has VASP's error in a for the worst test with s-like spin, and for the worst with pure p or d spin, whose a comes from polarisation alone, where there was such a test. Those errors are percentages of the all-electron HSE06 value, and a positive one lies on the side away from zero. With p or d spin, much of r²SCAN's and PBEsol's difference from HSE06 in a is this error in the core's treatment, so b and the atoms' spins compare the functionals more fairly. The field gradients weren't tested in that way. Quadrupole couplings of B, Zn, Ga, Ge and In may be somewhat off. Searching 61 defects again, with three times the random moves, found a lower state at 7 of their 183 stable charges (4%).", "definitions": "Couplings are for H = S·A·I, with the state's whole spin S, and include the sign of the isotope's magnetic moment. The isotropic part a is the contact term. The axial part b is half of the dipolar principal value of largest size, so an axial tensor has a + 2b along its axis and a − b across it. At g = 2, 28.0 MHz splits a line by 1 mT. Vzz is the electric field gradient's principal value of largest size, and η is |Vxx − Vyy|/|Vzz|. In the methods other than HSE06, b and Vzz are from the principal values whose axes lie nearest to HSE06's. An atom's spin is the net spin, in electrons, of all the space that is nearer to it than to any other atom, so a vacancy's is shared among its neighbours. The parts by angular momentum are those within its PAW sphere, which misses much of a diffuse orbital and can take in some of a neighbour's. Places are in Å from the defect's middle. They and the axes are in the Cartesian frame of the primitive cell below. A small v is a vacancy.", "notes": ["In the search this charge was never the lowest, at any Fermi level in the gap, so it would be seen only out of equilibrium, as after light or irradiation."], "structure_in_HSE06": {"in_words": "One C lies on a 4-fold site of N, with 4 B at 1.52 to 1.56 Å and 1 H at 1.86 Å. One H lies between the sites, with 1 N at 1.04 Å. Those two atoms are 1.86 Å apart. Of the host's other atoms, these have drawn apart: B–N from 1.56 to 2.38 Å.", "atoms_as_element_x_y_z_spin": ["C -0.65 0.65 -0.13 0.01", "H 0.65 -0.65 0.13 0.07", "N 1.32 -1.32 -0.29 0.06", "B -0.03 0.03 1.12 0.35", "B -1.52 -0.28 -1.02 0.01", "B 0.28 1.52 -1.02 0.01", "B -1.54 1.54 0.79 0.04", "B 0.30 -2.13 -1.09 0.00", "B 2.13 -0.30 -1.09 0.00", "N -0.66 -1.19 1.74 0.01", "N 1.19 0.66 1.74 0.01", "B 2.11 -2.11 0.75 0.00"]}, "spin_on_all_atoms_by_element": {"HSE06": {"B": 0.68, "C": 0.01, "H": 0.07, "N": 0.23}, "DD-PBE0": {"B": 0.68, "C": 0.01, "H": 0.07, "N": 0.23}, "r²SCAN": {"B": 0.69, "C": 0.01, "H": 0.07, "N": 0.23}, "PBEsol": {"B": 0.68, "C": 0.02, "H": 0.05, "N": 0.25}}, "isotopes": {"¹H": {"I": "1/2", "γ/2π_MHz/T": 42.577, "natural_abundance_percent": 99.9885, "tests_on_radicals": {"with s-like spin": {"all_electron_a_in_HSE06_MHz": 1440, "VASP's_error_percent": {"HSE06": 0, "r²SCAN": 1, "PBEsol": 0}}}}, "¹³C": {"I": "1/2", "γ/2π_MHz/T": 10.708, "natural_abundance_percent": 1.07, "tests_on_radicals": {"with s-like spin": {"all_electron_a_in_HSE06_MHz": 288, "VASP's_error_percent": {"HSE06": 1, "r²SCAN": 9, "PBEsol": 5}}, "with pure p spin": {"all_electron_a_in_HSE06_MHz": 83.2, "VASP's_error_percent": {"HSE06": 5, "r²SCAN": 40, "PBEsol": 19}}, "VASP's_error_in_b_in_HSE06_percent": 3}}, "¹¹B": {"I": "3/2", "γ/2π_MHz/T": 13.663, "Q_barn": 0.04059, "natural_abundance_percent": 80.1, "tests_on_radicals": {"with s-like spin": {"all_electron_a_in_HSE06_MHz": 375, "VASP's_error_percent": {"HSE06": 1, "r²SCAN": 2, "PBEsol": 4}}, "with pure p spin": {"all_electron_a_in_HSE06_MHz": -22.0, "VASP's_error_percent": {"HSE06": 99, "r²SCAN": -81, "PBEsol": 5}}, "VASP's_error_in_b_in_HSE06_percent": 2}}, "¹⁴N": {"I": "1", "γ/2π_MHz/T": 3.078, "Q_barn": 0.02044, "natural_abundance_percent": 99.632, "tests_on_radicals": {"with s-like spin": {"all_electron_a_in_HSE06_MHz": 127, "VASP's_error_percent": {"HSE06": 2, "r²SCAN": 13, "PBEsol": 5}}, "with pure p spin": {"all_electron_a_in_HSE06_MHz": 26.2, "VASP's_error_percent": {"HSE06": 6, "r²SCAN": 67, "PBEsol": 22}}, "VASP's_error_in_b_in_HSE06_percent": 3}}}, "about_the_shells": "No symmetry was imposed on the runs. The approximate point group has those of the crystal's operations that keep the nearby atoms within 0.07 Å (0.2 Å in a flexible network, if its bonds match), and the main spins and their couplings within 15%, in HSE06 or on a mesh if one was run. Spins and tensors are averaged over it, since the supercell and its k-point often have less symmetry than the defect. Where they split like nuclei by more than that, the group found is too low. A shell is the nuclei of one element that lie about as far from the defect's middle and whose principal values match within about 5% of the largest, by symmetry or by chance. Its values are their mean, and its place, neighbours and axis are those of one of them. Only the defect's own atoms, those with the most spin and the most strongly coupled are given, and none that lies nearly as close to the defect's image in the next cell. The values are for one frozen structure, whose spin can be gathered on fewer atoms than ESR finds. A real centre that hops or tunnels between like distortions shows their average, and one on another of the host's sites may differ.", "approximate_point_group": "Cs", "shells": [{"nucleus": "¹H", "count": 1, "role": "the defect's own", "place_Å": "0.65 -0.65 0.13", "from_the_nearest_atom_with_the_most_spin_Å": 1.39, "neighbours": "1 N at 1.04 Å and 1 B at 1.39 Å", "spin_on_each_atom": {"HSE06": 0.072, "DD-PBE0": 0.072, "r²SCAN": 0.071, "PBEsol": 0.053}, "spin_in_its_sphere_in_HSE06": {"s": 0.003, "p": 0.018}, "isotropic_a_MHz": {"HSE06": 4.19, "DD-PBE0": 4.58, "r²SCAN": 7.0, "PBEsol": 9.56}, "axial_b_MHz": {"HSE06": 25.3, "DD-PBE0": 25.1, "r²SCAN": 26.0, "PBEsol": 17.8}, "principal_values_in_HSE06_MHz": [54.8, -21.9, -20.3], "axis_of_b_in_HSE06": "-0.52 0.52 0.68"}, {"nucleus": "¹³C", "count": 1, "role": "the defect's own", "place_Å": "-0.65 0.65 -0.13", "from_the_nearest_atom_with_the_most_spin_Å": 1.52, "neighbours": "4 B at 1.52 to 1.56 Å", "spin_on_each_atom": {"HSE06": 0.013, "DD-PBE0": 0.013, "r²SCAN": 0.009, "PBEsol": 0.018}, "spin_in_its_sphere_in_HSE06": {"s": -0.002, "p": -0.001}, "isotropic_a_MHz": {"HSE06": -13.4, "DD-PBE0": -13.1, "r²SCAN": -12.0, "PBEsol": -6.81}, "core's_part_of_a_in_HSE06_MHz": -0.14, "axial_b_MHz": {"HSE06": 3.06, "DD-PBE0": 3.06, "r²SCAN": 3.03, "PBEsol": 2.63}, "principal_values_in_HSE06_MHz": [-16.7, -16.3, -7.32], "axis_of_b_in_HSE06": "0.60 -0.60 -0.52"}, {"nucleus": "¹¹B", "count": 1, "role": "the one with the most spin in HSE06", "place_Å": "-0.03 0.03 1.12", "neighbours": "1 H at 1.39 Å, 2 N at 1.51 Å and 1 C at 1.52 Å", "spin_on_each_atom": {"HSE06": 0.348, "DD-PBE0": 0.346, "r²SCAN": 0.349, "PBEsol": 0.26}, "spin_in_its_sphere_in_HSE06": {"s": 0.023, "p": 0.274}, "isotropic_a_MHz": {"HSE06": 59.7, "DD-PBE0": 58.5, "r²SCAN": 96.4, "PBEsol": 38.9}, "core's_part_of_a_in_HSE06_MHz": -54.0, "axial_b_MHz": {"HSE06": 36.9, "DD-PBE0": 36.7, "r²SCAN": 37.8, "PBEsol": 27.4}, "principal_values_in_HSE06_MHz": [133, 22.9, 22.8], "axis_of_b_in_HSE06": "0.58 -0.58 -0.56", "quadrupole_coupling_eQVzz/h_MHz": {"HSE06": -1.22, "DD-PBE0": -1.23, "r²SCAN": -1.19, "PBEsol": -1.53}, "η_in_HSE06": 0.02}, {"nucleus": "¹⁴N", "count": 1, "place_Å": "1.32 -1.32 -0.29", "from_the_nearest_atom_with_the_most_spin_Å": 2.38, "neighbours": "1 H at 1.04 Å and 3 B at 1.53 Å", "spin_on_each_atom": {"HSE06": 0.06, "DD-PBE0": 0.059, "r²SCAN": 0.06, "PBEsol": 0.042}, "spin_in_its_sphere_in_HSE06": {"s": 0.012, "p": 0.042}, "isotropic_a_MHz": {"HSE06": 38.4, "DD-PBE0": 38.0, "r²SCAN": 38.3, "PBEsol": 32.8}, "core's_part_of_a_in_HSE06_MHz": -2.92, "axial_b_MHz": {"HSE06": 3.57, "DD-PBE0": 3.55, "r²SCAN": 3.61, "PBEsol": 2.41}, "principal_values_in_HSE06_MHz": [45.5, 34.8, 34.8], "axis_of_b_in_HSE06": "0.58 -0.58 -0.57", "quadrupole_coupling_eQVzz/h_MHz": {"HSE06": 0.38, "DD-PBE0": 0.38, "r²SCAN": 0.41, "PBEsol": 0.4}, "η_in_HSE06": 0.94}, {"nucleus": "¹¹B", "count": 1, "place_Å": "-1.54 1.54 0.79", "from_the_nearest_atom_with_the_most_spin_Å": 2.16, "neighbours": "1 C at 1.56 Å and 3 N at 1.58 to 1.59 Å", "spin_on_each_atom": {"HSE06": 0.038, "DD-PBE0": 0.039, "r²SCAN": 0.036, "PBEsol": 0.033}, "spin_in_its_sphere_in_HSE06": {"s": 0.005, "p": 0.008}, "isotropic_a_MHz": {"HSE06": 26.6, "DD-PBE0": 26.5, "r²SCAN": 26.4, "PBEsol": 21.9}, "core's_part_of_a_in_HSE06_MHz": -0.63, "axial_b_MHz": {"HSE06": 1.86, "DD-PBE0": 1.85, "r²SCAN": 2.02, "PBEsol": 1.4}, "principal_values_in_HSE06_MHz": [30.3, 25.3, 24.1], "axis_of_b_in_HSE06": "-0.09 0.09 0.99", "quadrupole_coupling_eQVzz/h_MHz": {"HSE06": -1.53, "DD-PBE0": -1.52, "r²SCAN": -1.55, "PBEsol": -1.37}, "η_in_HSE06": 0.06}, {"nucleus": "¹⁴N", "count": 1, "place_Å": "-2.46 2.46 -0.12", "from_the_nearest_atom_with_the_most_spin_Å": 3.65, "neighbours": "4 B at 1.54 to 1.58 Å", "spin_on_each_atom": {"HSE06": 0.016, "DD-PBE0": 0.016, "r²SCAN": 0.016, "PBEsol": 0.014}, "spin_in_its_sphere_in_HSE06": {"s": 0.005, "p": 0.008}, "isotropic_a_MHz": {"HSE06": 18.1, "DD-PBE0": 18.1, "r²SCAN": 18.2, "PBEsol": 19.2}, "core's_part_of_a_in_HSE06_MHz": -0.22, "axial_b_MHz": {"HSE06": 0.63, "DD-PBE0": 0.63, "r²SCAN": 0.63, "PBEsol": 0.48}, "principal_values_in_HSE06_MHz": [19.4, 17.5, 17.5], "axis_of_b_in_HSE06": "-0.65 0.65 -0.40", "quadrupole_coupling_eQVzz/h_MHz": {"HSE06": -0.44, "DD-PBE0": -0.44, "r²SCAN": -0.43, "PBEsol": -0.33}, "η_in_HSE06": 0.05}, {"nucleus": "¹⁴N", "count": 2, "place_Å": "-2.45 -1.18 3.51", "from_the_nearest_atom_with_the_most_spin_Å": 3.61, "neighbours": "4 B at 1.55 to 1.56 Å", "spin_on_each_atom": {"HSE06": 0.012, "DD-PBE0": 0.012, "r²SCAN": 0.012, "PBEsol": 0.011}, "spin_in_its_sphere_in_HSE06": {"s": 0.005, "p": 0.006}, "isotropic_a_MHz": {"HSE06": 16.0, "DD-PBE0": 16.0, "r²SCAN": 16.0, "PBEsol": 18.0}, "core's_part_of_a_in_HSE06_MHz": -0.09, "axial_b_MHz": {"HSE06": 0.47, "DD-PBE0": 0.47, "r²SCAN": 0.45, "PBEsol": 0.34}, "principal_values_in_HSE06_MHz": [16.9, 15.5, 15.5], "axis_of_b_in_HSE06": "0.64 0.46 -0.62", "quadrupole_coupling_eQVzz/h_MHz": {"HSE06": -0.28, "DD-PBE0": -0.28, "r²SCAN": -0.28, "PBEsol": -0.22}, "η_in_HSE06": 0.05}, {"nucleus": "¹⁴N", "count": 1, "place_Å": "-0.64 0.64 3.52", "from_the_nearest_atom_with_the_most_spin_Å": 2.54, "neighbours": "4 B at 1.55 to 1.57 Å", "spin_on_each_atom": {"HSE06": 0.016, "DD-PBE0": 0.016, "r²SCAN": 0.016, "PBEsol": 0.014}, "spin_in_its_sphere_in_HSE06": {"s": 0.003, "p": 0.004}, "isotropic_a_MHz": {"HSE06": 9.31, "DD-PBE0": 9.31, "r²SCAN": 9.46, "PBEsol": 7.66}, "core's_part_of_a_in_HSE06_MHz": -0.18, "axial_b_MHz": {"HSE06": 0.6, "DD-PBE0": 0.6, "r²SCAN": 0.65, "PBEsol": 0.46}, "principal_values_in_HSE06_MHz": [10.5, 8.71, 8.7], "axis_of_b_in_HSE06": "0.01 -0.01 1.00", "quadrupole_coupling_eQVzz/h_MHz": {"HSE06": -0.14, "DD-PBE0": -0.14, "r²SCAN": -0.15, "PBEsol": -0.12}, "η_in_HSE06": 0.44}], "agreement_between_methods": {"about": "Each is against HSE06. The overlap is 1 − Σ|s − s′|/Σ(|s| + |s′|) over all atoms, and is 1 where their spins are the same. The counts and the mean are over the shells above that have a principal value of 5 MHz or more in HSE06, and the mean is of the changes' sizes, in the principal value whose axis lies nearest to that of HSE06's largest. DD-PBE0 has nearly HSE06's share of exact exchange in this host, so their agreement is little test.", "DD-PBE0": {"overlap_of_the_atoms'_spins": 1.0, "shells_with_the_same_sign_of_a": "8 of 8", "same_strongest_shell": true, "mean_change_in_the_largest_principal_value_percent": 1}, "r²SCAN": {"overlap_of_the_atoms'_spins": 0.98, "shells_with_the_same_sign_of_a": "8 of 8", "same_strongest_shell": true, "mean_change_in_the_largest_principal_value_percent": 6}, "PBEsol": {"overlap_of_the_atoms'_spins": 0.85, "shells_with_the_same_sign_of_a": "8 of 8", "same_strongest_shell": true, "mean_change_in_the_largest_principal_value_percent": 20}}, "host_crystal": {"space_group": "F-43m", "primitive_cell_Å": ["1.8049 -1.8049 0.0000", "-1.8049 0.0000 -1.8049", "1.8049 1.8049 0.0000"], "supercell_matrix": [[-3, 0, 3], [-3, 0, -3], [-3, -6, -3]], "nearest_image_Å": 10.8}, "run_times": ["a rough start in PBEsol or PBEsol+U, an HSE06 relaxation, and the couplings in HSE06 and then in the three other methods, in VASP (217 atoms): 3,706 s on 16 vCPUs (AMD EPYC)."]}